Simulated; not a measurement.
{"formula": "Ti6Mn5Fe", "space_group": "Immm", "property": "relaxed structure and formation energy", "method": {"name": "r²SCAN", "program": "dft", "known_error": "On magnetic metals in our tests, it missed measured formation enthalpies by 0.08 eV per atom and volumes by 2% on average. Its competing phases and elements may have used any of our builds. Put on one zero, their energies agreed within 0.13 meV per atom in nine of ten, but about one magnetic run in fifty ended in another state."}, "notes": ["A learned potential took the relaxation's first steps, and DFT finished it. No distortion of lower symmetry was looked for, except any that an order of spins or orbitals brings, so the crystal may be unstable against one.", "The hull is built from a list of measured and predicted phases of these elements, in the same method. Most of those were relaxed by a learned potential and then loosely by DFT, which in a few left the potential's cell as it was.", "In our tests the cohesive energies of 22 transition metals missed by 0.4 eV per atom on average, and a compound carries its elements' errors in proportion.", "The states at the Fermi level are averaged over about 0.1 eV.", "A label such as Ti1 counts that element's sites, in the structure's order.", "The formation energy is relative to ω-Ti (lower in r²SCAN than its usual form), antiferromagnetic δ-Mn (lower in r²SCAN than its usual form) and ferromagnetic bcc Fe.", "Our list of phases has no other structure of this formula, so none was compared.", "r²SCAN puts the magnetic metals Cr, Fe and Co too low in energy beside many of their compounds, so one that has been made can seem unstable, most of all where that element is among its competing phases. In our tests, the formation energies of CoSb, Co₂P, Zr₂Co, HfCo₂, FeGe, FeSi and Cr₃Si lay about 0.1 to 0.2 eV per atom above measured ones, but those of Pt's alloys with Cr or Fe (CrPt₃, FePt, FePt₃ and Fe₃Pt) lay about as far below.", "r²SCAN can give a metal moments that are too large, or that the real one lacks, and can choose the wrong order."], "values": {"formation_energy_eV_per_atom": -0.136, "energy_above_hull_meV_per_atom": 6, "cohesive_energy_eV_per_atom": 4.21, "band_gap_eV": 0.0, "states_at_fermi_level_per_eV_per_atom": 0.84, "unenhanced_sommerfeld_coefficient_mJ_per_K2_per_mol_of_atoms": 1.98, "density_g_per_cm3": 6.22, "volume_Å3_per_atom": 13.75, "magnetic_order": "ferrimagnetic", "kind_of_order_is_decided_in_this_method": true, "net_moment_μB_per_formula_unit": 4.89, "dimensions_of_bonding": 3, "is_polar": false, "nearest_neighbours_Å": {"Ti–Fe": 2.59, "Ti–Mn": 2.6}, "neighbours": {"Ti1": "2 Fe at 2.59 Å, 6 Mn (4 at 2.62 and 2 at 2.64 Å) and 6 Ti (1 at 2.95, 4 at 3.01 and 1 at 3.12 Å)", "Ti2": "7 Mn (3 at 2.60, 3 at 2.62 and 1 at 2.63 Å), 1 Fe at 2.60 Å and 6 Ti at 2.99 to 3.07 Å", "Mn1": "8 Ti (4 at 2.62 and 4 at 2.64 Å), 4 Mn at 2.99 Å and 2 Fe at 3.03 Å", "Mn2": "8 Ti (6 at 2.62 and 2 at 2.63 Å) and 6 Mn (2 at 2.99, 2 at 3.01 and 2 at 3.03 Å)", "Mn3": "8 Ti (6 at 2.60 and 2 at 2.62 Å), 4 Mn (2 at 3.01 and 2 at 3.03 Å) and 2 Fe at 3.04 Å", "Fe": "8 Ti (4 at 2.59 and 4 at 2.60 Å) and 6 Mn (2 at 3.03 and 4 at 3.04 Å)"}, "lowest_mixture_of_other_formulas": [{"formula": "TiMn", "space_group": "Pm-3m", "share_of_atoms": 0.8, "formation_energy_eV_per_atom": -0.124, "structure_is_by_analogy": true}, {"formula": "Ti6MnFe5", "space_group": "Cmmm", "share_of_atoms": 0.2, "formation_energy_eV_per_atom": -0.215, "structure_is_from": "Alexandria"}], "energy_above_that_mixture_meV_per_atom": 6}, "structure": {"cell": {"a": 4.254, "b": 6.063, "c": 12.798}, "sites": [["Ti", "4g", 0, 0.257, 0], ["Ti", "8l", 0, 0.2465, 0.3338], ["Mn", "2b", 0, 0.5, 0.5], ["Mn", "4i", 0, 0, 0.1644], ["Mn", "4j", 0.5, 0, 0.3305], ["Fe", "2c", 0.5, 0.5, 0]], "relaxed_in": "r²SCAN", "before_relaxation": {"source": "a calculated one from the Alexandria database", "space_group": "Immm", "cell": {"a": 4.209, "b": 5.967, "c": 12.654}, "sites": [["Ti", "4g", 0, 0.2507, 0], ["Ti", "8l", 0, 0.2497, 0.3338], ["Mn", "2b", 0, 0.5, 0.5], ["Mn", "4i", 0, 0, 0.1663], ["Mn", "4j", 0.5, 0, 0.3322], ["Fe", "2c", 0.5, 0.5, 0]]}}, "notes_on_the_results": {"notes": ["The relaxed crystal is itself among the listed phases, one from Alexandria."]}, "run_times": {"relaxation_and_ground_state": ["The learned potential PET-OMat, first guess at the structure, which DFT may not use (12 atoms): 8 s on 4 vCPUs (AMD EPYC).", "r²SCAN single point, 2 runs (12 atoms, spin-polarised): 54 s (64 k-points) and 2.4 min (243 k-points, light settings) on 4 vCPUs (AMD EPYC).", "r²SCAN single point, 4 runs (spin-polarised, light settings): from 25 s (12 atoms, 243 k-points) to 4.7 min (24 atoms, 216 k-points) on 16 vCPUs (AMD EPYC), summing to 14 min.", "r²SCAN relaxation, 8 runs (spin-polarised): from 30 s (12 atoms, 243 k-points, 8 steps) to 2.6 min (48 atoms, 81 k-points, 7 steps) on 16 vCPUs (AMD EPYC), summing to 11 min.", "r²SCAN single point, 10 runs: from 16 s (12 atoms, 243 k-points, light settings) to 2.0 min (12 atoms, 243 k-points, spin-polarised, light settings) on 4 vCPUs (AMD EPYC), summing to 6.7 min.", "r²SCAN single point, 29 runs (spin-polarised): from 9 s (12 atoms, 432 k-points, light settings) to 5.1 min (24 atoms, 216 k-points, light settings) on 16 vCPUs (AMD EPYC), summing to 27 min.", "r²SCAN single point with band energies (12 atoms, 540 k-points, bands at 210 k-points, spin-polarised): 33 s on 16 vCPUs (AMD EPYC).", "Together these used 14 vCPU-hours."]}}